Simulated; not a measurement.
{"reaction": "ZnMeEt → ZnEt + Me", "what": "Loss of Me from ethyl(methyl)zinc as a radical, in the gas", "ligands": {"Me": "methyl", "Et": "ethyl"}, "about": "Each species is calculated as one uncharged molecule in vacuum, in its lowest form found, whatever its form in a real solid, liquid or vapour. Molecules are chosen to fill series, and some have never been made.", "series": ["Loss of X from ZnEtX as a radical, in the gas", "Loss of Me from ZnMeZ as a radical, in the gas"], "method": {"program": "The DFT code, in Gaussian basis sets, with all electrons and scalar relativity (X2C).", "structures": "Shapes, conformers and spins were searched with the learned potential OrbMol-v2. The lowest few of each spin were then relaxed in PBE0-D3(BJ), which also gave the harmonic vibrations. That used x2c-TZVPPall on C and H, and the energies' basis on other atoms.", "energies": "Single points on those structures, each with a search for lower electronic states, in x2c-TZVPPall (quadruple zeta from K on) with added diffuse functions, and with no counterpoise correction. Open shells are unrestricted, and so is a singlet where that lowers it. Each species has the spin that is lowest in ωB97M-V, which is the main method. ωB97M(2) is a double hybrid.", "CCSD(T)": "On restricted Hartree–Fock orbitals, in x2c-TZVPPall, plus MP2's change on going to x2c-QZVPPall with added diffuse functions. Hf to Hg instead have cc-pwCVTZ-PP and cc-pwCVQZ-PP, with core potentials. The valence is correlated, with any shells just under it, and the rest is frozen. It isn't extrapolated to a complete basis.", "thermal_terms": "An ideal gas at 1 bar, of rigid rotors with PBE0-D3(BJ)'s unscaled harmonic vibrations. The entropy of modes under about 100 cm⁻¹ is damped by Grimme's formula. Only one conformer counts, so entropies and free energies of floppy molecules are rough. All the methods share these terms, and the spin–orbit shift.", "charges_and_bond_orders": "Intrinsic charges and spin populations come from the DFT code's own form of intrinsic atomic orbitals, and bond orders are Wiberg–Mayer indices in similar orbitals.", "spin_orbit_coupling": "Only degenerate radicals' first-order lowering is counted, from their PBE0 orbitals, or for a free atom from the DFT code's built-in PBE atom."}, "check_against_measurements": "Bonds like this one missed the check: ωB97M-V puts the first bonds of ZnEt2, CdMe2 and HgMe2 15 to 26% over their measured values, and CCSD(T) is high too. On 36 measured main-group bond enthalpies (nearly all to H, halogens or alkyls, and none of them to Ga or In), ωB97M-V is off by a mean of 10 kJ/mol (3.1%), and passes the marks that were set beforehand.", "check_of_the_search": "Of 139 random reactions that were searched again, with 2.5 times the effort and other random starts, 0 of 263 species and 2 of 32 saddles came out over 4 kJ/mol lower. The largest fall in a barrier was 41 kJ/mol (13%). The reaction enthalpies moved by a mean of 0.1 kJ/mol (0.04%). That leaves out 1 whose repeat hadn't ended.", "products_less_reactants": {"enthalpy_at_298_K_kJ_per_mol": {"ωB97M-V": 305.1, "PBE0-D3(BJ)": 291.1, "r²SCAN-D4": 280.9, "ωB97M(2)": 310.3, "CCSD(T)": 313.8}, "agreement": "The 5 values agree on its sign. They span 33 kJ/mol, or 11% of ωB97M-V's.", "its_parts_kJ_per_mol": {"ωB97M-V electronic energy": 318.2, "spin–orbit shift": 0.0, "PBE0-D3(BJ) zero-point energy": -17.0, "heating to 298 K": 3.8}, "PBE0-D3(BJ)_entropy_at_298_K_J_per_mol_K": 146, "ωB97M-V_Gibbs_energy_at_1_bar_kJ_per_mol": {"298 K": 262, "500 K": 230, "700 K": 199}, "D3(BJ)_dispersion's_part_of_PBE0's_value_kJ_per_mol": 3.8}, "the_broken_bond_in_PBE0-D3(BJ)": {"ligand": "Me", "distances_Å": {"Zn–C": 1.928}, "bond_order": 0.55, "relaxed_force_constant_N_per_m": 227, "ligand's_intrinsic_charge_e": -0.59, "ligand's_Bader_charge_e": -0.41, "electronic_energy_to_part_the_unrelaxed_fragments_kJ_per_mol": 346, "their_relaxation_afterwards_kJ_per_mol": {"the rest": -5, "the ligand": -37}}, "ceilings_on_the_rate": {"method": "A rough ceiling, as no path was searched: the equilibrium constant, times the rate at which the two products would rejoin if every collision of hard spheres 5 Å across did so, and at most kT/h. A barrier to rejoining, a change of spin or the need to line up makes the real rate lower, perhaps by powers of ten. It's the forward rate alone, in the high-pressure limit, so a small molecule at a reactor's pressure can be far slower, and a surface far faster. The rates aren't checked against measurements, and an error of 10 kJ/mol changes one 8-fold at 300 °C. The methods share their entropies, whose error can be tenfold too, and isn't in the spread.", "200 °C": {"log10_of_the_rate_per_s": {"ωB97M-V": -15.9, "PBE0-D3(BJ)": -14.3, "r²SCAN-D4": -13.2, "ωB97M(2)": -16.4, "CCSD(T)": -16.8}, "spread_across_methods_in_powers_of_ten": 3.6, "in_ωB97M-V": {"set_by": "the products' parting", "ΔH_kJ_per_mol": 305, "log10_of_the_prefactor_of_exp(−ΔH/RT)_per_s": 17.8}}, "300 °C": {"log10_of_the_rate_per_s": {"ωB97M-V": -9.9, "PBE0-D3(BJ)": -8.7, "r²SCAN-D4": -7.7, "ωB97M(2)": -10.4, "CCSD(T)": -10.7}, "spread_across_methods_in_powers_of_ten": 3.0, "in_ωB97M-V": {"set_by": "the products' parting", "ΔH_kJ_per_mol": 304, "log10_of_the_prefactor_of_exp(−ΔH/RT)_per_s": 17.8}}, "400 °C": {"log10_of_the_rate_per_s": {"ωB97M-V": -5.8, "PBE0-D3(BJ)": -4.7, "r²SCAN-D4": -3.9, "ωB97M(2)": -6.2, "CCSD(T)": -6.5}, "spread_across_methods_in_powers_of_ten": 2.6, "in_ωB97M-V": {"set_by": "the products' parting", "ΔH_kJ_per_mol": 304, "log10_of_the_prefactor_of_exp(−ΔH/RT)_per_s": 17.8}}}, "species": [{"species": "ZnMeEt", "name": "ethyl(methyl)zinc", "formula": "C3H8Zn", "spin": "singlet", "starts_relaxed": {"by the learned potential": 24, "by DFT, until clearly higher": 1}, "in_PBE0-D3(BJ)": {"bonds_to_the_centre": [{"ligand": "Me", "count": 1, "distances_Å": {"Zn–C": 1.928}, "bond_order": 0.55, "relaxed_force_constant_N_per_m": 227, "ligand's_intrinsic_charge_e": -0.59}, {"ligand": "Et", "count": 1, "distances_Å": {"Zn–C": 1.939}, "bond_order": 0.55, "relaxed_force_constant_N_per_m": 219, "ligand's_intrinsic_charge_e": -0.57}], "angles_degrees": {"C–Zn–C": [180]}, "centre's_charge_e": {"intrinsic": 1.16, "Bader": 0.81}, "dipole_moment_D": 0.12, "highest_filled_level_eV": -6.81, "orbital_gap_eV": 6.48, "zero_point_energy_kJ_per_mol": 261.3, "entropy_at_298_K_J_per_mol_K": 348, "strongest_harmonic_infrared_bands_[cm⁻¹,km/mol]": [[601, 48], [686, 39], [3026, 85], [3085, 35], [3104, 42]], "atoms_Å": "Zn 0.000 0.000 0.000; C -1.361 -1.353 0.184; H -1.500 -1.903 -0.750; H -2.324 -0.915 0.457; H -1.094 -2.077 0.958; C 2.193 1.277 -1.477; C 1.375 1.355 -0.188; H 2.953 2.063 -1.528; H 2.716 0.322 -1.571; H 1.565 1.383 -2.365; H 0.898 2.337 -0.108; H 2.040 1.283 0.680"}}, {"species": "ZnEt", "name": "ethylzinc", "formula": "C2H5Zn", "spin": "doublet", "⟨S²⟩_in_ωB97M-V": 0.758, "starts_relaxed": {"by the learned potential": 16, "by DFT, until clearly higher": 3}, "in_PBE0-D3(BJ)": {"bonds_to_the_centre": [{"ligand": "Et", "count": 1, "distances_Å": {"Zn–C": 2.043}, "bond_order": 0.61, "relaxed_force_constant_N_per_m": 106, "ligand's_intrinsic_charge_e": -0.51}], "centre's_charge_e": {"intrinsic": 0.51, "Bader": 0.28}, "centre's_intrinsic_spin_population": 0.51, "dipole_moment_D": 0.6, "highest_filled_level_eV": -4.97, "orbital_gap_eV": 2.91, "zero_point_energy_kJ_per_mol": 166.1, "entropy_at_298_K_J_per_mol_K": 299, "strongest_harmonic_infrared_bands_[cm⁻¹,km/mol]": [[1121, 61], [3022, 44], [3054, 15], [3084, 23], [3122, 36]], "atoms_Å": "Zn 0.000 0.000 0.000; C 0.828 0.681 -2.788; C 0.671 1.310 -1.417; H -0.117 0.287 -3.168; H 1.544 -0.143 -2.782; H 1.187 1.411 -3.523; H -0.056 2.125 -1.411; H 1.616 1.690 -1.021"}}, {"species": "Me", "name": "methyl radical", "formula": "CH3", "smiles": "[CH3]", "spin": "doublet", "⟨S²⟩_in_ωB97M-V": 0.753}], "run_times": ["search over shapes, conformers and spins, with the learned potential OrbMol-v2, 3 runs (4 to 12 atoms): 14 to 44 s each on 4 vCPUs (AMD EPYC, Intel Xeon).", "PBE0-D3(BJ) relaxations and vibrations, in the DFT code, 3 runs (4 to 12 atoms): 14 to 94 s each on 4 vCPUs (AMD EPYC, Intel Xeon).", "single points in four functionals, with PBE0's charges and bond orders, in the DFT code, 3 runs (4 to 12 atoms): 15 to 79 s each on 4 vCPUs (AMD EPYC).", "CCSD(T) in a triple-zeta basis, and MP2 in a quadruple-zeta one, in the DFT code (12 atoms): 45 s on 16 vCPUs (AMD EPYC).", "CCSD(T) in a triple-zeta basis, and MP2 in a quadruple-zeta one, in the DFT code (8 atoms): 65 s on 8 vCPUs (AMD EPYC).", "CCSD(T) in a triple-zeta basis, and MP2 in a quadruple-zeta one, in the DFT code (4 atoms): 4 s on 4 vCPUs (AMD EPYC).", "PBE0-D3(BJ) single points of the two unrelaxed fragments, in the DFT code (8 atoms): 8 s on 4 vCPUs (AMD EPYC)."]}